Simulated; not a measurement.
{"formula": "SrSi(PO4)2", "space_group": "C2/m", "property": "electronic permittivity and Born charges", "method": {"name": "HSE06 perturbation theory, with the ions held, on the structure from r²SCAN", "program": "dft", "known_error": "In our tests of HSE06 on 19 crystals without moments, the electronic permittivity was typically 2% from the measured one, and at worst 35% too low."}, "notes": ["The indices and the reflectance, at normal incidence, hold well below the gap and above the vibrations, and the polarisability is by Clausius and Mossotti's relation. A single permittivity is a mean over directions, and the single index and the reflectance follow from the mean electronic permittivity. The principal indices are listed lowest first, and the birefringence is their spread.", "Tensors have x along a and y in the plane of a and b, and a Born tensor is that of the atom at its site's listed position, with a row for each direction of the field. An element's sites are numbered in the structure's order.", "The structure's stability wasn't tested in HSE06.", "The remaining notes are on the crystal's structure and ground state.", "The gap in r²SCAN is typically 20 to 30% too narrow, by our tests."], "structure": {"cell": {"a": 7.774, "b": 4.973, "c": 7.264, "beta": 94.26}, "sites": [["Sr", "2a", 0, 0, 0], ["Si", "2c", 0, 0, 0.5], ["P", "4i", 0.3654, 0, 0.7017], ["O", "4i", 0.2199, 0, 0.5502], ["O", "4i", 0.3135, 0, 0.8977], ["O", "8j", 0.0213, 0.2471, 0.3238]], "relaxed_in": "r²SCAN", "starting_structure": "a calculated one from the Open Quantum Materials Database"}, "values": {"electronic_permittivity": 2.65, "refractive_index": 1.63, "principal_refractive_indices": [1.616, 1.633, 1.633], "birefringence": 0.017, "reflectance_below_the_gap": 0.057, "electronic_polarisability_Å3_per_formula_unit": 11.9, "electronic_permittivity_tensor": [[2.61, 0, -0.01], [0, 2.67, 0], [-0.01, 0, 2.67]], "born_charges_e": [{"site": "Sr", "mean": 2.56, "tensor": [[2.39, 0, 0.05], [0, 2.46, 0], [-0.18, 0, 2.83]]}, {"site": "Si", "mean": 4.23, "tensor": [[4.42, 0, -0.6], [0, 4.44, 0], [0.52, 0, 3.84]]}, {"site": "P", "mean": 3.57, "tensor": [[3.5, 0, 0.26], [0, 3.73, 0], [-0.16, 0, 3.49]]}, {"site": "O1", "mean": -1.73, "tensor": [[-2.45, 0, -0.79], [0, -1.15, 0], [-0.7, 0, -1.59]]}, {"site": "O2", "mean": -1.61, "tensor": [[-1.53, 0, 0.29], [0, -1.3, 0], [0.36, 0, -2.0]]}, {"site": "O3", "mean": -1.81, "tensor": [[-1.46, -0.66, 0.26], [-0.7, -2.36, 0.38], [0.17, 0.36, -1.62]]}]}, "ground_state": {"method": "r²SCAN", "program": "dft", "energy_above_hull_meV_per_atom": 0, "magnetic_order": "none"}, "run_times": {"this_property": ["HSE06 single point (12 atoms, 18 k-points): 8 s on 16 vCPUs (AMD EPYC).", "HSE06 DFPT permittivity and Born charges with their ground state (12 atoms, 18 k-points, further k-points of its own for the field's response): 26 s on 16 vCPUs (AMD EPYC).", "Together these used 9.1 vCPU-minutes."]}}